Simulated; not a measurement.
{"property": "core-level binding energies and their shifts (XPS)", "surface": "bare Cu(111)", "species": "CF (carbon monofluoride), adsorbed whole. Its C is bonded to 3 Cu of the surface, in a hollow with no atom of the next layer beneath it.", "structure_from": "r²SCAN+rVV10 in our DFT code relaxed it, after a search with a learned potential. It's the lowest structure found in which the adsorbate stays whole, and its reactions, which may lead lower, weren't searched for. In that functional it lies at -3.53 eV from the clean slab and the free adsorbate.", "series": ["Core levels after adsorption of CFx on bare Cu(111), changing the number of F", "Core levels after adsorption of CF on the close-packed faces of bare metals, changing the metal", "Core levels after adsorption of CF on the metals, nitrides and oxides that meet in selective deposition, changing the surface"], "slab": "The slab was cut from the bulk crystal, with 4 atomic layers. The lowest 2 are held at the bulk's places. Here its cell has 64 Cu, C and F in all, on 0.88 nm², which makes 1.14 of the added species per nm².", "definition": "A binding energy is the energy that takes one electron out of that atom's core shell, with the other electrons relaxed and the nuclei held, as in the main line of an X-ray photoelectron spectrum (XPS). It counts from the Fermi level. For a shift from a gas, the clean face's work function is added. A shift is this line less the other, so that a positive one is a higher binding energy. Its initial-state part is the change in the depth of the shell's Kohn–Sham level without a hole, and its final-state part is the rest, which is negative where the hole is better screened. Satellites, multiplets and vibrations are left out.", "method": "Plane-wave PAW DFT in VASP 6.6.1, in r²SCAN, RPBE and PBEsol, all on that one structure, with a cutoff of 450 eV, real-space projectors, Gaussian smearing of 0.15 eV, a shifted 4×4 mesh, and the Coulomb kernel cut off across the vacuum. The PAW files are Cu, C and F. Each energy is the difference of two self-consistent total energies, with and without the hole (ΔSCF). The hole is spherical and has no spin, and the rest of the core is frozen. The runs have no spin. The electron goes to the Fermi level. Our own classical correction, for a charge and its mirror image with the calculated dipole, takes out the repulsion of the hole's periodic images. Charges are Bader's, from critic2, and count the hole's own. They're only a rough guide to a shift, since a hole makes its atom's basin swell, and the border between two atoms of one element moves easily. So a species' gain of Bader electrons overstates what the hole draws from the slab, most of all where its atom is bonded to the surface. A bond here is a distance within about 0.4 Å of the sum of two covalent radii.", "scale": "The calculation gives only differences, so each functional is made to match one measured line of each element, which no shift depends on: C 1s at 290.84 eV in CH4 gas (as given by Wang and Chong, 2025); F 1s at 694.31 eV in HF gas (as given by Beach, 1985); Cu 2p3/2 at 932.7 eV from the Fermi level in copper (as given by the X-Ray Data Booklet).", "known_errors": "Our lab check was on faces of metals, clean and with atoms or small molecules. r²SCAN missed 19 measured shifts of the substrate's own top atoms by 0.07 eV on average, or 20% of their mean size (RPBE by 0.06 eV and PBEsol by 0.06 eV), and by 0.1 at most, and had the right sign in 15 of the 15 of 0.2 eV or more. It missed 34 binding energies by 0.20 eV on average, or 0.05% (RPBE by 0.26 eV and PBEsol by 0.27 eV), and by 0.7 at most. In a change of those from one species or surface to another it missed by 0.29 eV, or 23% of the changes' mean size. That met our own marks. It had no case like this one, with such a species on this sort of substrate, so these values' errors may be larger. On the molecules by which we chose the PAW files, r²SCAN's shifts differed on average from those of all-electron PySCF, whose whole core relaxes, by 0.05 eV for C (1%; 10 molecules; 0.03 eV in the final-state part alone), 0.03 eV for F (3%; 8 molecules; 0.01 eV in the final-state part alone) and 0.09 eV for Cu (16%; 3 molecules; 0.10 eV in the final-state part alone). In tests on Al, Cu or Ru, a line moved by 0.02 eV on average and 0.07 at most with the holes twice as far apart, at the same coverage (6 holes, in PBEsol); by 0.01 eV on average and 0.02 at most with a finer k-mesh (6 holes, in PBEsol); by 0.04 eV on average and 0.14 at most with a cutoff of 600 eV and exact projectors (6 holes, in r²SCAN). At the top of a tall species the holes' distance moved one by 0.11 eV. No thicker slab of a metal was tested. No shift of a surface species from a free molecule was checked against measurements, and such a one also has the error of the face's vacuum level. The lines are for this coverage, and include the field of the species in the other cells. In three PBEsol tests outside metals, a quarter of the coverage moved a line by 0.14 to 0.37 eV, or 14 to 27% of the species' change to the vacuum level. A line also depends on its structure: bonds 0.02 Å shorter moved one molecule's Hf 4f by 0.22 eV.", "substrate": {"about": "Its own lines are of a hole in a supercell of 64 atoms of the bulk crystal, at the slab's calculated lattice. The scales' crystals have lattices of their own, so even a pure metal's line can differ a little from the one that sets its scale.", "binding_energy_eV": {"Cu 2p3/2": {"r²SCAN": 932.8, "RPBE": 932.81, "PBEsol": 932.81}}, "clean_face's_work_function_eV": {"r²SCAN": 4.85, "RPBE": 4.61, "PBEsol": 4.92}, "work_function_with_the_species_in_r²SCAN_eV": 4.97}, "lines": [{"line": "C 1s", "atom": "C1", "which_is": "C in CF, bonded to F, and to 3 Cu of the surface", "atoms_like_it_with_itself": 1, "bond_lengths_ang": {"F": [1.31], "surface Cu": [1.91, 1.91, 1.91]}, "height_over_the_clean_face's_outermost_heavy_atom_ang": 1.3, "binding_energy_eV": {"r²SCAN": 284.58, "RPBE": 284.64, "PBEsol": 284.9}, "shifts": [{"from": "free CH4's C bonded to 4 H", "eV": {"r²SCAN": -1.41, "RPBE": -1.59, "PBEsol": -1.01}, "initial-state_part_in_r²SCAN_eV": 4.36, "final-state_part_in_r²SCAN_eV": -5.77}], "in_r²SCAN": {"bader_charge_without_and_with_the_hole_e": [0.18, -0.38], "species'_gain_of_bader_electrons_with_the_hole": 1.3, "correction_for_the_hole's_images_already_included_eV": 0.0}}, {"line": "F 1s", "atom": "F2", "which_is": "F in CF, bonded to C", "atoms_like_it_with_itself": 1, "bond_lengths_ang": {"C": [1.31]}, "height_over_the_clean_face's_outermost_heavy_atom_ang": 2.6, "binding_energy_eV": {"r²SCAN": 685.89, "RPBE": 685.97, "PBEsol": 686.02}, "shifts": [{"from": "free HF's F bonded to H", "eV": {"r²SCAN": -3.57, "RPBE": -3.73, "PBEsol": -3.37}, "initial-state_part_in_r²SCAN_eV": 1.78, "final-state_part_in_r²SCAN_eV": -5.35}], "in_r²SCAN": {"bader_charge_without_and_with_the_hole_e": [-0.65, 0.0], "species'_gain_of_bader_electrons_with_the_hole": 0.86, "correction_for_the_hole's_images_already_included_eV": -0.04}}, {"line": "Cu 2p3/2", "atom": "Cu3", "which_is": "surface Cu bonded to 9 Cu, and to C of the species", "atoms_like_it_with_itself": 3, "bond_lengths_ang": {"Cu": "2.49 to 2.62", "species C": [1.91]}, "height_over_the_clean_face's_outermost_heavy_atom_ang": 0.1, "binding_energy_eV": {"r²SCAN": 932.99, "RPBE": 933.0, "PBEsol": 933.01}, "shifts": [{"from": "the substrate's own line", "eV": {"r²SCAN": 0.18, "RPBE": 0.19, "PBEsol": 0.2}, "initial-state_part_in_r²SCAN_eV": 0.46, "final-state_part_in_r²SCAN_eV": -0.28}], "in_r²SCAN": {"bader_charge_without_and_with_the_hole_e": [0.12, 0.57], "correction_for_the_hole's_images_already_included_eV": 0.0}}], "agreement_of_the_functionals": {"shifts_whose_sign_they_agree_on": 3, "shifts_whose_sign_they_disagree_on": 0, "their_mean_span": "0.32 eV, or 19% of the shifts' mean size"}, "clean_face's_top_atoms'_binding_energies_in_r²SCAN_eV": ["Cu bonded to 9 Cu, 0.0 Å deep: 932.48", "Cu bonded to 12 Cu, 2.0 Å deep: 932.77"], "structure": {"about": "In Å, with z along the outward normal. The atoms with lines are numbered, and the rest of the species and the slab's nearest atoms follow.", "cell_ang": [[10.07, 0.0, 0.0], [-5.035, 8.721, 0.0], [0.0, 0.0, 19.0]], "atoms": ["C1 0.00 0.00 0.00", "F2 -0.01 0.00 1.31", "Cu3 1.28 0.77 -1.18", "Cu -0.03 -1.50 -1.18", "Cu -1.31 0.76 -1.18", "Cu 3.77 0.74 -1.26", "Cu 2.52 2.93 -1.26", "Cu 2.50 1.45 -3.28", "Cu -0.01 2.93 -1.26", "Cu 2.51 -1.45 -1.26", "Cu 0.00 1.45 -3.29", "Cu 1.25 -0.72 -3.29", "Cu -2.55 -1.46 -1.26", "Cu 1.26 3.63 -3.29", "Cu 3.77 -0.72 -3.29", "Cu -1.25 -0.72 -3.29"]}, "run_times": ["the ground state of a slab in VASP, in PBEsol and then RPBE and then r²SCAN (66 atoms): 1,530 s on 16 vCPUs (Intel Xeon).", "a core hole of a slab in VASP, in PBEsol and then RPBE and then r²SCAN, 3 runs (66 atoms): 1,557 to 1,901 s each on 16 vCPUs (AMD EPYC, Intel Xeon)."]}